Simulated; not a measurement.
{"formula": "MgHfCl6", "space_group": "P-31c", "property": "spin–orbit splittings at the band edges", "method": {"name": "r²SCAN with spin–orbit coupling", "program": "dft", "known_error": "In our tests on 11 semiconductors with no atom heavier than tellurium, r²SCAN's split-off energies were typically 5% under the measured ones (in Carrier and Wei, arXiv:cond-mat/0403409), while its gaps are usually too narrow, and its spin splittings have had only one test against measurement (Sakano et al., arXiv:1205.3005)."}, "notes": ["The bands, and so the gap, were made self-consistent with spin–orbit coupling, with no atom moved.", "The crystal has an inversion, which with time reversal keeps every level twofold, so no band's spins are split.", "The remaining notes are on the crystal's structure and ground state.", "The gap of a halide in r²SCAN+rVV10 is typically 25 to 35% too narrow, by our tests."], "values": {"r²SCAN_gap_without_the_coupling_eV": 4.53, "r²SCAN_gap_with_the_coupling_eV": 4.45, "valence_top_at": "Γ", "conduction_bottom_at": "K", "valence_spin_splitting_meV": 0, "valence_spin_splitting_coefficient_α_eV_Å": 0, "conduction_spin_splitting_meV": 0, "conduction_spin_splitting_coefficient_α_eV_Å": 0}, "structure": {"cell": {"a": 6.299, "c": 11.703}, "sites": [["Mg", "2a", 0, 0, 0.25], ["Hf", "2c", "1/3", "2/3", 0.25], ["Cl", "12i", 0.0238, 0.3383, 0.1298]], "relaxed_in": "r²SCAN+rVV10", "starting_structure": "a calculated one, made by putting other elements into a structure from the Materials Project or the Crystallography Open Database and relaxing it with the learned potential PET-OMat"}, "ground_state": {"method": "r²SCAN+rVV10", "program": "dft", "energy_above_hull_meV_per_atom": 0, "magnetic_order": "none"}, "notes_on_the_results": {"notes": ["Without the coupling, neither edge is a threefold level that lies clear of the other bands, so no split-off energy is given."]}, "run_times": {"this_property": ["r²SCAN single point, 2 runs (16 atoms): 15 s (32 k-points) and 28 s (144 k-points) on 4 vCPUs (Intel Xeon).", "r²SCAN single point with band energies, 2 runs (16 atoms, 32 k-points): 12 s (bands at 40 k-points) and 21 s (bands at 45 k-points) on 16 vCPUs (Intel Xeon).", "r²SCAN+SOC single point with band energies (16 atoms, 32 k-points, with a search for the band edges over many further k-points): 18 s on 16 vCPUs (Intel Xeon).", "Together these used 16 vCPU-minutes."]}}